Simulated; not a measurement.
{"formula": "Ag2MgGeSe4", "space_group": "I-4", "property": "second-order optical susceptibility", "method": {"name": "r²SCAN perturbation theory to third order, for the electrons at low frequency with the ions held, on the structure from r²SCAN+rVV10", "program": "The DFT code, with our own scripts for the figures over directions", "known_error": "The error of these figures isn't known, since our tests against measurement counted no such run."}, "notes": ["The response has local fields but no excitons, and keeps r²SCAN's own gap, which is about 1.0 eV on its k-mesh, though a mesh can miss the band edges.", "The remaining notes are on the crystal's structure and ground state.", "r²SCAN+rVV10 puts Cu's and Ag's filled d levels too high, so such a compound's gap is typically 0.6 to 1.1 eV too narrow, and can close."], "caution": "Some of these results are doubtful; see the notes after them.", "structure": {"cell": {"a": 6.003, "c": 11.291}, "sites": [["Ag", "2a", 0, 0, 0], ["Ag", "2c", 0, 0.5, 0.25], ["Mg", "2b", 0, 0, 0.5], ["Ge", "2d", 0, 0.5, 0.75], ["Se", "8g", 0.2251, 0.2666, 0.63]], "relaxed_in": "r²SCAN+rVV10", "starting_structure": "a calculated one from the Alexandria database"}, "values": {"powder_d_pm_per_V": null, "largest_d_with_pump_and_harmonic_polarised_alike_pm_per_V": null}, "ground_state": {"method": "r²SCAN+rVV10", "program": "dft", "energy_above_hull_meV_per_atom": 29, "magnetic_order": "none"}, "notes_on_the_results": {"notes": ["This run failed a check, so its figures are only in these notes, as calculated, and aren't given as values. The program's own bound on the numerical error of its third-order response, in r²SCAN, stayed over a quarter of the largest entry on the meshes that were tried.", "d = χ⁽²⁾/2 in pm/V, with x, y and z along a, b and c: d₁₄ = +41.6, d₃₁ = −9.07, and symmetry gives the rest.", "Kurtz and Perry's root mean square over orientations, as for a powder, is 36.0 pm/V. With the pump and its harmonic polarised alike, d reaches 49.2 pm/V, at θ = 55° from z and φ = −39° from x.", "The electrons' refractive index at low frequency is 2.683 for light polarised across c and 2.633 along it. Miller's ratio, the powder's d over the cube of the mean susceptibility of 6.11, is 0.158 pm/V.", "The k-points, the basis and the real-space grids leave an error of up to about 78% of the largest entry of χ⁽²⁾. That is the program's own bound, whose part from the k-points was 2 to 25 times the true error in our tests."]}, "run_times": {"this_property": ["r²SCAN DFPT Raman tensors and χ⁽²⁾ with their ground state, 2 runs (8 atoms, 6×6×6 k-mesh for the field's response in a reduced basis): 7.7 min (5×5×5 k-mesh) and 9.6 min (4×4×4 k-mesh) on 16 vCPUs (AMD EPYC)."]}}